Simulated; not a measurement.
{"formula": "MnFe(PO4)2", "space_group": "P2_1/m", "property": "Bader charges", "method": {"name": "r²SCAN+U (U = 1.7 eV on Mn and 2.5 eV on Fe), with Bader's analysis of the density", "program": "our DFT code", "known_error": "In our tests on over 100 crystals, our DFT code's and VASP's mean charges of an element differed by 0.01 e in the median, and by about 0.3 e at most, in perchlorates, where our DFT code's match a calculation with all the electrons."}, "notes": ["Sites are numbered by element in the order of the structure's list, and are given only where an element's atoms differ by 0.05 e or more.", "A Bader charge is not an oxidation state: in a salt it's usually smaller, and in an alloy it also counts how the atoms share the space.", "Our own script averages the atoms' charges, and gives any maximum of the density on a bond between two like atoms of a non-metal or metalloid to those atoms.", "The remaining notes are on the crystal's structure and ground state.", "In our tests on oxides, the gap in r²SCAN with a U missed measured ones by 0.5 eV on average, and was about as often too wide as too narrow.", "r²SCAN+U can choose the wrong magnetic order, or give one to a crystal that really has none."], "values": {"mean_charges_e": {"Mn": 1.94, "Fe": 2.03, "P": 3.88, "O": -1.47}, "charges_of_unlike_sites_e": {"O1": -1.49, "O2": -1.42, "O3": -1.48, "O4": -1.45, "O5": -1.46, "O6": -1.48}, "mean_basin_volumes_Å3": {"Mn": 8.3, "Fe": 7.9, "P": 2.7, "O": 14.4}}, "structure": {"cell": {"a": 4.793, "b": 5.856, "c": 9.741, "beta": 90.95}, "sites": [["Mn", "2e", 0.0749, 0.25, 0.2184], ["Fe", "2e", 0.4409, 0.25, 0.7227], ["P", "2e", 0.6085, 0.25, 0.4033], ["P", "2e", 0.8984, 0.25, 0.9079], ["O", "2e", 0.2081, 0.25, 0.8836], ["O", "2e", 0.2912, 0.25, 0.3777], ["O", "2e", 0.6593, 0.25, 0.5573], ["O", "2e", 0.8406, 0.25, 0.0616], ["O", "4f", 0.2552, 0.5473, 0.1651], ["O", "4f", 0.25, 0.5437, 0.6681]], "relaxed_in": "r²SCAN+U (U = 1.7 eV on Mn and 2.5 eV on Fe)", "starting_structure": "a calculated one from the Alexandria database"}, "ground_state": {"method": "r²SCAN+U", "program": "our DFT code", "energy_above_hull_meV_per_atom": 10, "magnetic_order": "antiferromagnetic"}, "run_times": {"this_property": ["Our DFT code, r²SCAN+U single point with Bader charges (48 atoms, 84 k-points, spin-polarised): 2.1 min on 16 vCPUs (AMD EPYC)."]}}